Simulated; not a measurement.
{"material": "amorphous Hf₀.₈Be₀.₂O₁.₈ on 4H-SiC", "family": "amorphous insulators on GaN and silicon carbide", "design": {"channel": "4H-SiC", "host": "Hf", "guest": "Be", "share": 0.2, "nitrogen": 0}, "what": "one periodic stack of amorphous Hf₀.₈Be₀.₂O₁.₈ and 4H-SiC(0001), with two interfaces", "formula": "Be7Hf28C120H24O75Si120", "method": "Quenched from the melt with the learned potential PET-MAD, and partly relaxed in r²SCAN with the channel's inner planes held. The barriers use this stack's line-up, HSE06 edges for the channel, and dielectric-dependent PBE0 edges for the vibrating glass. The channel is two mirrored halves, whose backs are capped with hydrogen and face each other across a gap.", "check_against_measurements": {"summary": "Barriers for holes were compared with 18 photoemission values from three groups, mostly of simple oxides on GaN. A change of insulator within one group's values was 0.63 eV off, against 1.03 eV for predicting no change, but among the metal oxides alone it was hardly better than predicting no change. Barriers for electrons failed the same check (1.6 eV off, no better than no change), and oxynitrides, the interface's own dipole and the other properties are unchecked.", "properties": {"barrier for holes": {"bar": "missed, with an error in a change of 0.63 eV, where 0.5 was allowed and predicting no change gives 1.03", "least_change_taken_as_resolved": "0.65 eV"}}, "failed": {"barrier for electrons": "an error in a change of 1.63 eV, against a bar of 0.50 and 1.60 for predicting no change"}}, "caveats": ["The hybrid's gaps of these glasses can miss those of real films by about 2 eV either way. Silica's is 9.9 eV against a measured 8.9 (Afanas'ev and Stesmans, 2000), and MgO's barriers on GaN are 2.3 eV for holes and 0.1 for electrons, against a measured 1.2 and 2.8 (Supardan and colleagues, 2019)."], "caution": "Some of these results are doubtful; see the notes after them.", "against_photoemission": "This very pair wasn't compared. In the check's HfO₂ on 4H-SiC, the insulator's conduction edge over the channel's valence edge is 0.23 eV above one group's measured value, and the barrier for holes is 0.57 eV above one group's measured value. This design may miss by another amount.", "quench_ps": 13.8, "barriers_ev": {"electrons": 1.236, "holes": 1.889}, "r2scan_gap_at_one_k_point_ev": 2.684, "largest_force_left_ev_angstrom": 0.094, "structure_from_learned_potential": {"lattice_angstrom": [[9.228, 5.328, 0.0], [-9.228, 5.328, 0.0], [0.0, 0.0, 43.371]], "sites_fractional": [["Si", 0.0008, 0.4985, 0.6296], ["Si", 0.1697, 0.8347, 0.634], ["Si", 0.9981, 0.0034, 0.6305], ["Si", 0.1661, 0.3347, 0.6323], ["Si", 0.3315, 0.6669, 0.6339], ["Si", 0.3284, 0.1644, 0.6317], ["Si", 0.4982, 0.5003, 0.6322], ["Si", 0.6673, 0.833, 0.6315], ["Si", 0.5055, 0.0037, 0.6337], ["Si", 0.6642, 0.3323, 0.6316], ["Si", 0.8337, 0.6655, 0.6307], ["Si", 0.836, 0.1707, 0.6297], ["C", 0.168, 0.6691, 0.6179], ["C", 0.3355, 0.0013, 0.6188], ["C", 0.1665, 0.1686, 0.6169], ["C", 0.3332, 0.5016, 0.6184], ["C", 0.499, 0.8334, 0.6188], ["C", 0.4965, 0.3322, 0.6183], ["C", 0.6658, 0.6647, 0.6172], ["C", 0.8316, 0.0001, 0.6166], ["C", 0.6672, 0.1687, 0.6172], ["C", 0.8316, 0.4984, 0.6167], ["C", 0.0018, 0.835, 0.6186], ["C", 0.0034, 0.3346, 0.6157], ["Si", 0.1675, 0.6677, 0.5741], ["Si", 0.3337, 0.0, 0.5745], ["Si", 0.1668, 0.1673, 0.5736], ["Si", 0.3332, 0.5005, 0.5742], ["Si", 0.4993, 0.8332, 0.5746], ["Si", 0.4991, 0.333, 0.574], ["Si", 0.6661, 0.666, 0.5737], ["Si", 0.8328, 0.9998, 0.5734], ["Si", 0.6663, 0.1669, 0.5738], ["Si", 0.8327, 0.4994, 0.5735], ["Si", 0.0007, 0.8335, 0.5742], ["Si", 0.001, 0.3336, 0.5731], ["C", 0.1667, 0.5, 0.5594], ["C", 0.3333, 0.8333, 0.5594], ["C", 0.1667, 1.0, 0.5594], ["C", 0.3333, 0.3333, 0.5594], ["C", 0.5, 0.6667, 0.5594], ["C", 0.5, 0.1667, 0.5594], ["C", 0.6667, 0.5, 0.5594], ["C", 0.8333, 0.8333, 0.5594], ["C", 0.6667, 1.0, 0.5594], ["C", 0.8333, 0.3333, 0.5594], ["C", 0.0, 0.6667, 0.5594], ["C", 0.0, 0.1667, 0.5594], ["Si", 0.1667, 0.5, 0.5157], ["Si", 0.3333, 0.8333, 0.5157], ["Si", 0.1667, 1.0, 0.5157], ["Si", 0.3333, 0.3333, 0.5157], ["Si", 0.5, 0.6667, 0.5157], ["Si", 0.5, 0.1667, 0.5157], ["Si", 0.6667, 0.5, 0.5157], ["Si", 0.8333, 0.8333, 0.5157], ["Si", 0.6667, 1.0, 0.5157], ["Si", 0.8333, 0.3333, 0.5157], ["Si", 0.0, 0.6667, 0.5157], ["Si", 0.0, 0.1667, 0.5157], ["C", 0.1667, 0.6667, 0.5012], ["C", 0.3333, 0.0, 0.5012], ["C", 0.1667, 0.1667, 0.5012], ["C", 0.3333, 0.5, 0.5012], ["C", 0.5, 0.8333, 0.5012], ["C", 0.5, 0.3333, 0.5012], ["C", 0.6667, 0.6667, 0.5012], ["C", 0.8333, 0.0, 0.5012], ["C", 0.6667, 0.1667, 0.5012], ["C", 0.8333, 0.5, 0.5012], ["C", 0.0, 0.8333, 0.5012], ["C", 0.0, 0.3333, 0.5012], ["Si", 0.1667, 0.6667, 0.4577], ["Si", 0.3333, 0.0, 0.4577], ["Si", 0.1667, 0.1667, 0.4577], ["Si", 0.3333, 0.5, 0.4577], ["Si", 0.5, 0.8333, 0.4577], ["Si", 0.5, 0.3333, 0.4577], ["Si", 0.6667, 0.6667, 0.4577], ["Si", 0.8333, 0.0, 0.4577], ["Si", 0.6667, 0.1667, 0.4577], ["Si", 0.8333, 0.5, 0.4577], ["Si", 0.0, 0.8333, 0.4577], ["Si", 0.0, 0.3333, 0.4577], ["C", 1.0, 0.5, 0.4433], ["C", 0.1667, 0.8333, 0.4433], ["C", 0.0, 0.0, 0.4433], ["C", 0.1667, 0.3333, 0.4433], ["C", 0.3333, 0.6667, 0.4433], ["C", 0.3333, 0.1667, 0.4433], ["C", 0.5, 0.5, 0.4433], ["C", 0.6667, 0.8333, 0.4433], ["C", 0.5, 1.0, 0.4433], ["C", 0.6667, 0.3333, 0.4433], ["C", 0.8333, 0.6667, 0.4433], ["C", 0.8333, 0.1667, 0.4433], ["Si", 1.0, 0.5, 0.3996], ["Si", 0.1667, 0.8333, 0.3996], ["Si", 0.0, 0.0, 0.3996], ["Si", 0.1667, 0.3333, 0.3996], ["Si", 0.3333, 0.6667, 0.3996], ["Si", 0.3333, 0.1667, 0.3996], ["Si", 0.5, 0.5, 0.3996], ["Si", 0.6667, 0.8333, 0.3996], ["Si", 0.5, 1.0, 0.3996], ["Si", 0.6667, 0.3333, 0.3996], ["Si", 0.8333, 0.6667, 0.3996], ["Si", 0.8333, 0.1667, 0.3996], ["C", 0.1667, 0.6667, 0.3851], ["C", 0.3333, 0.0, 0.3851], ["C", 0.1667, 0.1667, 0.3851], ["C", 0.3333, 0.5, 0.3851], ["C", 0.5, 0.8333, 0.3851], ["C", 0.5, 0.3333, 0.3851], ["C", 0.6667, 0.6667, 0.3851], ["C", 0.8333, 0.0, 0.3851], ["C", 0.6667, 0.1667, 0.3851], ["C", 0.8333, 0.5, 0.3851], ["C", 0.0, 0.8333, 0.3851], ["C", 0.0, 0.3333, 0.3851], ["H", 0.1667, 0.6667, 0.3604], ["H", 0.3333, 0.0, 0.3604], ["H", 0.1667, 0.1667, 0.3604], ["H", 0.3333, 0.5, 0.3604], ["H", 0.5, 0.8333, 0.3604], ["H", 0.5, 0.3333, 0.3604], ["H", 0.6667, 0.6667, 0.3604], ["H", 0.8333, 0.0, 0.3604], ["H", 0.6667, 0.1667, 0.3604], ["H", 0.8333, 0.5, 0.3604], ["H", 0.0, 0.8333, 0.3604], ["H", 0.0, 0.3333, 0.3604], ["Si", 0.9977, 0.501, 0.0008], ["Si", 0.1651, 0.8355, 0.0009], ["Si", 0.0018, 0.0048, 0.9996], ["Si", 0.1643, 0.3365, 0.0012], ["Si", 0.3324, 0.6676, 0.9998], ["Si", 0.3327, 0.1671, 0.9998], ["Si", 0.4959, 0.4978, 0.9991], ["Si", 0.6672, 0.8374, 0.9974], ["Si", 0.4992, 0.0026, 0.9995], ["Si", 0.6684, 0.3356, 0.0005], ["Si", 0.8345, 0.6739, 0.9977], ["Si", 0.8334, 0.1687, 0.0002], ["C", 0.1668, 0.6686, 0.0145], ["C", 0.3326, 0.0017, 0.0144], ["C", 0.1679, 0.17, 0.0142], ["C", 0.3334, 0.5022, 0.0144], ["C", 0.5003, 0.8348, 0.0133], ["C", 0.499, 0.3339, 0.0141], ["C", 0.664, 0.6678, 0.0121], ["C", 0.8326, 0.0005, 0.0139], ["C", 0.6662, 0.1679, 0.0144], ["C", 0.8328, 0.5053, 0.0138], ["C", 0.9996, 0.8365, 0.0144], ["C", 0.9983, 0.335, 0.0154], ["Si", 0.1669, 0.667, 0.0581], ["Si", 0.3333, 0.0004, 0.0581], ["Si", 0.1668, 0.167, 0.058], ["Si", 0.3337, 0.5006, 0.0581], ["Si", 0.5005, 0.8336, 0.0575], ["Si", 0.4997, 0.3335, 0.0579], ["Si", 0.6662, 0.667, 0.057], ["Si", 0.8328, 0.9996, 0.0576], ["Si", 0.6666, 0.1667, 0.0579], ["Si", 0.8332, 0.5014, 0.0577], ["Si", 0.9996, 0.8336, 0.0579], ["Si", 0.9995, 0.3334, 0.0584], ["C", 0.1667, 0.5, 0.0724], ["C", 0.3333, 0.8333, 0.0724], ["C", 0.1667, 1.0, 0.0724], ["C", 0.3333, 0.3333, 0.0724], ["C", 0.5, 0.6667, 0.0724], ["C", 0.5, 0.1667, 0.0724], ["C", 0.6667, 0.5, 0.0724], ["C", 0.8333, 0.8333, 0.0724], ["C", 0.6667, 1.0, 0.0724], ["C", 0.8333, 0.3333, 0.0724], ["C", 0.0, 0.6667, 0.0724], ["C", 0.0, 0.1667, 0.0724], ["Si", 0.1667, 0.5, 0.1161], ["Si", 0.3333, 0.8333, 0.1161], ["Si", 0.1667, 1.0, 0.1161], ["Si", 0.3333, 0.3333, 0.1161], ["Si", 0.5, 0.6667, 0.1161], ["Si", 0.5, 0.1667, 0.1161], ["Si", 0.6667, 0.5, 0.1161], ["Si", 0.8333, 0.8333, 0.1161], ["Si", 0.6667, 1.0, 0.1161], ["Si", 0.8333, 0.3333, 0.1161], ["Si", 0.0, 0.6667, 0.1161], ["Si", 0.0, 0.1667, 0.1161], ["C", 0.1667, 0.6667, 0.1306], ["C", 0.3333, 0.0, 0.1306], ["C", 0.1667, 0.1667, 0.1306], ["C", 0.3333, 0.5, 0.1306], ["C", 0.5, 0.8333, 0.1306], ["C", 0.5, 0.3333, 0.1306], ["C", 0.6667, 0.6667, 0.1306], ["C", 0.8333, 0.0, 0.1306], ["C", 0.6667, 0.1667, 0.1306], ["C", 0.8333, 0.5, 0.1306], ["C", 0.0, 0.8333, 0.1306], ["C", 0.0, 0.3333, 0.1306], ["Si", 0.1667, 0.6667, 0.1742], ["Si", 0.3333, 0.0, 0.1742], ["Si", 0.1667, 0.1667, 0.1742], ["Si", 0.3333, 0.5, 0.1742], ["Si", 0.5, 0.8333, 0.1742], ["Si", 0.5, 0.3333, 0.1742], ["Si", 0.6667, 0.6667, 0.1742], ["Si", 0.8333, 0.0, 0.1742], ["Si", 0.6667, 0.1667, 0.1742], ["Si", 0.8333, 0.5, 0.1742], ["Si", 0.0, 0.8333, 0.1742], ["Si", 0.0, 0.3333, 0.1742], ["C", 1.0, 0.5, 0.1886], ["C", 0.1667, 0.8333, 0.1886], ["C", 0.0, 0.0, 0.1886], ["C", 0.1667, 0.3333, 0.1886], ["C", 0.3333, 0.6667, 0.1886], ["C", 0.3333, 0.1667, 0.1886], ["C", 0.5, 0.5, 0.1886], ["C", 0.6667, 0.8333, 0.1886], ["C", 0.5, 1.0, 0.1886], ["C", 0.6667, 0.3333, 0.1886], ["C", 0.8333, 0.6667, 0.1886], ["C", 0.8333, 0.1667, 0.1886], ["Si", 1.0, 0.5, 0.2322], ["Si", 0.1667, 0.8333, 0.2322], ["Si", 0.0, 0.0, 0.2322], ["Si", 0.1667, 0.3333, 0.2322], ["Si", 0.3333, 0.6667, 0.2322], ["Si", 0.3333, 0.1667, 0.2322], ["Si", 0.5, 0.5, 0.2322], ["Si", 0.6667, 0.8333, 0.2322], ["Si", 0.5, 1.0, 0.2322], ["Si", 0.6667, 0.3333, 0.2322], ["Si", 0.8333, 0.6667, 0.2322], ["Si", 0.8333, 0.1667, 0.2322], ["C", 0.1667, 0.6667, 0.2468], ["C", 0.3333, 0.0, 0.2468], ["C", 0.1667, 0.1667, 0.2468], ["C", 0.3333, 0.5, 0.2468], ["C", 0.5, 0.8333, 0.2468], ["C", 0.5, 0.3333, 0.2468], ["C", 0.6667, 0.6667, 0.2468], ["C", 0.8333, 0.0, 0.2468], ["C", 0.6667, 0.1667, 0.2468], ["C", 0.8333, 0.5, 0.2468], ["C", 0.0, 0.8333, 0.2468], ["C", 0.0, 0.3333, 0.2468], ["H", 0.1667, 0.6667, 0.2714], ["H", 0.3333, 0.0, 0.2714], ["H", 0.1667, 0.1667, 0.2714], ["H", 0.3333, 0.5, 0.2714], ["H", 0.5, 0.8333, 0.2714], ["H", 0.5, 0.3333, 0.2714], ["H", 0.6667, 0.6667, 0.2714], ["H", 0.8333, 0.0, 0.2714], ["H", 0.6667, 0.1667, 0.2714], ["H", 0.8333, 0.5, 0.2714], ["H", 0.0, 0.8333, 0.2714], ["H", 0.0, 0.3333, 0.2714], ["O", 0.354, 0.3737, 0.726], ["Hf", 0.6769, 0.3681, 0.7606], ["O", 0.0, 0.9857, 0.8361], ["O", 0.6653, 0.3366, 0.9629], ["O", 0.6893, 0.3317, 0.8466], ["O", 0.6767, 0.8232, 0.6686], ["Hf", 0.4875, 0.2973, 0.8618], ["O", 0.3207, 0.6513, 0.8397], ["O", 0.4347, 0.6681, 0.9073], ["O", 0.9005, 0.0622, 0.9038], ["Be", 0.0236, 0.7654, 0.8775], ["O", 0.9939, 0.49, 0.6667], ["O", 0.8285, 0.6534, 0.669], ["Hf", 0.2045, 0.0105, 0.8225], ["O", 0.8712, 0.6443, 0.8597], ["O", 0.1617, 0.3463, 0.9636], ["O", 0.6625, 0.4105, 0.8991], ["O", 0.4396, 0.4272, 0.8979], ["O", 0.0199, 0.635, 0.7216], ["Hf", 0.9599, 0.1673, 0.7011], ["Hf", 0.6831, 0.6825, 0.6983], ["O", 0.1385, 0.6474, 0.789], ["Hf", 0.5251, 0.3335, 0.934], ["Hf", 0.1609, 0.4773, 0.8197], ["Hf", 0.6489, 0.8715, 0.7459], ["O", 0.8523, 0.1835, 0.6666], ["O", 0.5618, 0.0565, 0.8341], ["Hf", 0.7954, 0.2486, 0.8223], ["O", 0.0571, 0.9071, 0.9045], ["O", 0.1644, 0.8345, 0.9626], ["O", 0.0725, 0.3553, 0.7238], ["O", 0.1283, 0.326, 0.8489], ["O", 0.0095, 0.0266, 0.6681], ["Hf", 0.3123, 0.4647, 0.928], ["O", 0.821, 0.8232, 0.7284], ["O", 0.1797, 0.1115, 0.7812], ["O", 0.7501, 0.0478, 0.7174], ["O", 0.6718, 0.8481, 0.9585], ["Be", 0.4972, 0.1083, 0.8064], ["O", 0.73, 0.7376, 0.8989], ["O", 0.1655, 0.2556, 0.9108], ["O", 0.4952, 0.498, 0.6713], ["O", 0.3382, 0.1631, 0.9611], ["O", 0.2007, 0.8901, 0.7429], ["Hf", 0.0232, 0.9462, 0.7544], ["Be", 0.5926, 0.0033, 0.7005], ["O", 0.0985, 0.0898, 0.719], ["Hf", 0.8671, 0.861, 0.9308], ["O", 0.1292, 0.8215, 0.8472], ["Hf", 0.9546, 0.6575, 0.818], ["Hf", 0.0708, 0.1479, 0.87], ["O", 0.1381, 0.4791, 0.9147], ["O", 0.4806, 0.9008, 0.7248], ["O", 0.0069, 0.0109, 0.962], ["O", 0.6542, 0.3363, 0.6699], ["Hf", 0.5566, 0.6422, 0.8753], ["O", 0.0139, 0.6412, 0.9019], ["Hf", 0.5121, 0.8699, 0.9299], ["Be", 0.2007, 0.822, 0.7778], ["O", 0.0006, 0.5055, 0.9633], ["Hf", 0.8517, 0.4589, 0.8806], ["O", 0.1833, 0.843, 0.6718], ["Hf", 0.3501, 0.313, 0.7728], ["Be", 0.6267, 0.5551, 0.8111], ["O", 0.5266, 0.6753, 0.7245], ["Hf", 0.2594, 0.7981, 0.7115], ["Hf", 0.8587, 0.5, 0.6956], ["O", 0.2403, 0.6195, 0.7333], ["O", 0.6138, 0.8079, 0.8456], ["O", 0.8402, 0.7018, 0.9602], ["O", 0.5392, 0.4928, 0.842], ["O", 0.2738, 0.4302, 0.7885], ["O", 0.4186, 0.1996, 0.8151], ["O", 0.8318, 0.1013, 0.8455], ["O", 0.4935, 0.9981, 0.962], ["O", 0.3121, 0.1616, 0.6714], ["Hf", 0.7986, 0.9054, 0.8189], ["O", 0.5863, 0.8568, 0.7893], ["O", 0.8594, 0.276, 0.895], ["Hf", 0.026, 0.4882, 0.7547], ["O", 0.8226, 0.3601, 0.7305], ["O", 0.6285, 0.9903, 0.8982], ["O", 0.4227, 0.1617, 0.9047], ["O", 0.5209, 0.0139, 0.6709], ["Hf", 0.4813, 0.318, 0.7], ["Hf", 0.1463, 0.6533, 0.9345], ["O", 0.8433, 0.1758, 0.9629], ["O", 0.9689, 0.3384, 0.7903], ["O", 0.32, 0.6565, 0.6721], ["O", 0.8589, 0.5181, 0.7811], ["O", 0.3106, 0.8505, 0.9147], ["O", 0.5648, 0.4556, 0.7822], ["O", 0.8623, 0.9746, 0.7751], ["O", 0.7711, 0.704, 0.81], ["O", 0.6502, 0.2021, 0.7866], ["O", 0.3404, 0.9329, 0.7992], ["Be", 0.151, 0.073, 0.6866], ["O", 0.4747, 0.4737, 0.9602], ["Hf", 0.2526, 0.9955, 0.927], ["Hf", 0.4582, 0.8471, 0.8237], ["Hf", 0.2841, 0.4989, 0.7054], ["O", 0.9637, 0.4695, 0.8389], ["O", 0.3288, 0.6621, 0.9611], ["O", 0.4771, 0.2307, 0.7399], ["O", 0.0576, 0.8391, 0.7904], ["Be", 0.7791, 0.0945, 0.8847], ["Hf", 0.9845, 0.2604, 0.9292], ["O", 0.2576, 0.1477, 0.8598], ["O", 0.6725, 0.4938, 0.7179], ["O", 0.165, 0.3353, 0.6706]]}, "structure_after_r2scan": {"lattice_angstrom": [[9.228, 5.328, 0.0], [-9.228, 5.328, 0.0], [0.0, 0.0, 43.371]], "sites_fractional": [["Si", 0.0012, 0.4974, 0.6299], ["Si", 0.1701, 0.8333, 0.6342], ["Si", 0.9987, 0.0021, 0.6307], ["Si", 0.1662, 0.3332, 0.632], ["Si", 0.3319, 0.666, 0.6336], ["Si", 0.3285, 0.1625, 0.6317], ["Si", 0.4986, 0.499, 0.6321], ["Si", 0.6679, 0.8318, 0.6318], ["Si", 0.5058, 0.0019, 0.6341], ["Si", 0.6649, 0.3308, 0.6315], ["Si", 0.8347, 0.6643, 0.6309], ["Si", 0.8363, 0.1695, 0.63], ["C", 0.168, 0.6678, 0.6179], ["C", 0.3359, 0.9998, 0.6189], ["C", 0.1667, 0.1671, 0.6169], ["C", 0.3336, 0.5006, 0.6183], ["C", 0.4999, 0.8324, 0.6189], ["C", 0.4968, 0.3309, 0.6183], ["C", 0.6666, 0.6639, 0.6174], ["C", 0.8321, 0.9992, 0.6168], ["C", 0.6676, 0.1671, 0.6173], ["C", 0.8324, 0.4976, 0.6168], ["C", 0.0021, 0.8341, 0.6187], ["C", 0.0031, 0.3335, 0.6158], ["Si", 0.1675, 0.6675, 0.5742], ["Si", 0.3339, 0.9997, 0.5746], ["Si", 0.1668, 0.167, 0.5736], ["Si", 0.3332, 0.5003, 0.5742], ["Si", 0.4996, 0.8331, 0.5746], ["Si", 0.4991, 0.3327, 0.574], ["Si", 0.6663, 0.6659, 0.5738], ["Si", 0.8329, 0.9996, 0.5736], ["Si", 0.6665, 0.1665, 0.5739], ["Si", 0.8328, 0.4992, 0.5735], ["Si", 0.0008, 0.8334, 0.5743], ["Si", 0.0009, 0.3334, 0.5732], ["C", 0.1667, 0.5, 0.5594], ["C", 0.3333, 0.8333, 0.5594], ["C", 0.1667, 1.0, 0.5594], ["C", 0.3333, 0.3333, 0.5594], ["C", 0.5, 0.6667, 0.5594], ["C", 0.5, 0.1667, 0.5594], ["C", 0.6667, 0.5, 0.5594], ["C", 0.8333, 0.8333, 0.5594], ["C", 0.6667, 1.0, 0.5594], ["C", 0.8333, 0.3333, 0.5594], ["C", 0.0, 0.6667, 0.5594], ["C", 0.0, 0.1667, 0.5594], ["Si", 0.1667, 0.5, 0.5157], ["Si", 0.3333, 0.8333, 0.5157], ["Si", 0.1667, 1.0, 0.5157], ["Si", 0.3333, 0.3333, 0.5157], ["Si", 0.5, 0.6667, 0.5157], ["Si", 0.5, 0.1667, 0.5157], ["Si", 0.6667, 0.5, 0.5157], ["Si", 0.8333, 0.8333, 0.5157], ["Si", 0.6667, 1.0, 0.5157], ["Si", 0.8333, 0.3333, 0.5157], ["Si", 0.0, 0.6667, 0.5157], ["Si", 0.0, 0.1667, 0.5157], ["C", 0.1667, 0.6667, 0.5012], ["C", 0.3333, 0.0, 0.5012], ["C", 0.1667, 0.1667, 0.5012], ["C", 0.3333, 0.5, 0.5012], ["C", 0.5, 0.8333, 0.5012], ["C", 0.5, 0.3333, 0.5012], ["C", 0.6667, 0.6667, 0.5012], ["C", 0.8333, 0.0, 0.5012], ["C", 0.6667, 0.1667, 0.5012], ["C", 0.8333, 0.5, 0.5012], ["C", 0.0, 0.8333, 0.5012], ["C", 0.0, 0.3333, 0.5012], ["Si", 0.1667, 0.6667, 0.4577], ["Si", 0.3333, 0.0, 0.4577], ["Si", 0.1667, 0.1667, 0.4577], ["Si", 0.3333, 0.5, 0.4577], ["Si", 0.5, 0.8333, 0.4577], ["Si", 0.5, 0.3333, 0.4577], ["Si", 0.6667, 0.6667, 0.4577], ["Si", 0.8333, 0.0, 0.4577], ["Si", 0.6667, 0.1667, 0.4577], ["Si", 0.8333, 0.5, 0.4577], ["Si", 0.0, 0.8333, 0.4577], ["Si", 0.0, 0.3333, 0.4577], ["C", 1.0, 0.5, 0.4433], ["C", 0.1667, 0.8333, 0.4433], ["C", 0.0, 0.0, 0.4433], ["C", 0.1667, 0.3333, 0.4433], ["C", 0.3333, 0.6667, 0.4433], ["C", 0.3333, 0.1667, 0.4433], ["C", 0.5, 0.5, 0.4433], ["C", 0.6667, 0.8333, 0.4433], ["C", 0.5, 1.0, 0.4433], ["C", 0.6667, 0.3333, 0.4433], ["C", 0.8333, 0.6667, 0.4433], ["C", 0.8333, 0.1667, 0.4433], ["Si", 1.0, 0.5, 0.3996], ["Si", 0.1667, 0.8333, 0.3996], ["Si", 0.0, 0.0, 0.3996], ["Si", 0.1667, 0.3333, 0.3996], ["Si", 0.3333, 0.6667, 0.3996], ["Si", 0.3333, 0.1667, 0.3996], ["Si", 0.5, 0.5, 0.3996], ["Si", 0.6667, 0.8333, 0.3996], ["Si", 0.5, 1.0, 0.3996], ["Si", 0.6667, 0.3333, 0.3996], ["Si", 0.8333, 0.6667, 0.3996], ["Si", 0.8333, 0.1667, 0.3996], ["C", 0.1667, 0.6667, 0.3851], ["C", 0.3333, 0.0, 0.3851], ["C", 0.1667, 0.1667, 0.3851], ["C", 0.3333, 0.5, 0.3851], ["C", 0.5, 0.8333, 0.3851], ["C", 0.5, 0.3333, 0.3851], ["C", 0.6667, 0.6667, 0.3851], ["C", 0.8333, 0.0, 0.3851], ["C", 0.6667, 0.1667, 0.3851], ["C", 0.8333, 0.5, 0.3851], ["C", 0.0, 0.8333, 0.3851], ["C", 0.0, 0.3333, 0.3851], ["H", 0.1667, 0.6667, 0.3604], ["H", 0.3333, 0.0, 0.3604], ["H", 0.1667, 0.1667, 0.3604], ["H", 0.3333, 0.5, 0.3604], ["H", 0.5, 0.8333, 0.3604], ["H", 0.5, 0.3333, 0.3604], ["H", 0.6667, 0.6667, 0.3604], ["H", 0.8333, 0.0, 0.3604], ["H", 0.6667, 0.1667, 0.3604], ["H", 0.8333, 0.5, 0.3604], ["H", 0.0, 0.8333, 0.3604], ["H", 0.0, 0.3333, 0.3604], ["Si", 0.9971, 0.4992, 0.0012], ["Si", 0.1646, 0.8332, 0.0011], ["Si", 0.0009, 0.0022, 0.9997], ["Si", 0.1637, 0.334, 0.0013], ["Si", 0.3321, 0.6654, 0.0], ["Si", 0.3324, 0.1646, 1.0], ["Si", 0.4953, 0.4952, 0.9994], ["Si", 0.6668, 0.835, 0.9977], ["Si", 0.4989, 0.0001, 0.9995], ["Si", 0.6681, 0.3339, 0.0008], ["Si", 0.8339, 0.6709, 0.9983], ["Si", 0.833, 0.1668, 0.0004], ["C", 0.1665, 0.6668, 0.0146], ["C", 0.3324, 0.9995, 0.0145], ["C", 0.1674, 0.1678, 0.0142], ["C", 0.3328, 0.5, 0.0144], ["C", 0.5, 0.8329, 0.0134], ["C", 0.4987, 0.3319, 0.0144], ["C", 0.6634, 0.6656, 0.0124], ["C", 0.8323, 0.9988, 0.014], ["C", 0.6658, 0.1661, 0.0144], ["C", 0.8324, 0.5033, 0.0142], ["C", 0.9993, 0.8347, 0.0145], ["C", 0.998, 0.3333, 0.0155], ["Si", 0.1668, 0.6668, 0.0581], ["Si", 0.3332, 0.0, 0.058], ["Si", 0.1668, 0.1665, 0.0579], ["Si", 0.3335, 0.5002, 0.058], ["Si", 0.5004, 0.8332, 0.0575], ["Si", 0.4995, 0.333, 0.0579], ["Si", 0.666, 0.6665, 0.0571], ["Si", 0.8327, 0.9992, 0.0576], ["Si", 0.6664, 0.1663, 0.0579], ["Si", 0.8331, 0.501, 0.0578], ["Si", 0.9996, 0.8334, 0.0579], ["Si", 0.9994, 0.3331, 0.0584], ["C", 0.1667, 0.5, 0.0724], ["C", 0.3333, 0.8333, 0.0724], ["C", 0.1667, 1.0, 0.0724], ["C", 0.3333, 0.3333, 0.0724], ["C", 0.5, 0.6667, 0.0724], ["C", 0.5, 0.1667, 0.0724], ["C", 0.6667, 0.5, 0.0724], ["C", 0.8333, 0.8333, 0.0724], ["C", 0.6667, 1.0, 0.0724], ["C", 0.8333, 0.3333, 0.0724], ["C", 0.0, 0.6667, 0.0724], ["C", 0.0, 0.1667, 0.0724], ["Si", 0.1667, 0.5, 0.1161], ["Si", 0.3333, 0.8333, 0.1161], ["Si", 0.1667, 1.0, 0.1161], ["Si", 0.3333, 0.3333, 0.1161], ["Si", 0.5, 0.6667, 0.1161], ["Si", 0.5, 0.1667, 0.1161], ["Si", 0.6667, 0.5, 0.1161], ["Si", 0.8333, 0.8333, 0.1161], ["Si", 0.6667, 1.0, 0.1161], ["Si", 0.8333, 0.3333, 0.1161], ["Si", 0.0, 0.6667, 0.1161], ["Si", 0.0, 0.1667, 0.1161], ["C", 0.1667, 0.6667, 0.1306], ["C", 0.3333, 0.0, 0.1306], ["C", 0.1667, 0.1667, 0.1306], ["C", 0.3333, 0.5, 0.1306], ["C", 0.5, 0.8333, 0.1306], ["C", 0.5, 0.3333, 0.1306], ["C", 0.6667, 0.6667, 0.1306], ["C", 0.8333, 0.0, 0.1306], ["C", 0.6667, 0.1667, 0.1306], ["C", 0.8333, 0.5, 0.1306], ["C", 0.0, 0.8333, 0.1306], ["C", 0.0, 0.3333, 0.1306], ["Si", 0.1667, 0.6667, 0.1742], ["Si", 0.3333, 0.0, 0.1742], ["Si", 0.1667, 0.1667, 0.1742], ["Si", 0.3333, 0.5, 0.1742], ["Si", 0.5, 0.8333, 0.1742], ["Si", 0.5, 0.3333, 0.1742], ["Si", 0.6667, 0.6667, 0.1742], ["Si", 0.8333, 0.0, 0.1742], ["Si", 0.6667, 0.1667, 0.1742], ["Si", 0.8333, 0.5, 0.1742], ["Si", 0.0, 0.8333, 0.1742], ["Si", 0.0, 0.3333, 0.1742], ["C", 1.0, 0.5, 0.1886], ["C", 0.1667, 0.8333, 0.1886], ["C", 0.0, 0.0, 0.1886], ["C", 0.1667, 0.3333, 0.1886], ["C", 0.3333, 0.6667, 0.1886], ["C", 0.3333, 0.1667, 0.1886], ["C", 0.5, 0.5, 0.1886], ["C", 0.6667, 0.8333, 0.1886], ["C", 0.5, 1.0, 0.1886], ["C", 0.6667, 0.3333, 0.1886], ["C", 0.8333, 0.6667, 0.1886], ["C", 0.8333, 0.1667, 0.1886], ["Si", 1.0, 0.5, 0.2322], ["Si", 0.1667, 0.8333, 0.2322], ["Si", 0.0, 0.0, 0.2322], ["Si", 0.1667, 0.3333, 0.2322], ["Si", 0.3333, 0.6667, 0.2322], ["Si", 0.3333, 0.1667, 0.2322], ["Si", 0.5, 0.5, 0.2322], ["Si", 0.6667, 0.8333, 0.2322], ["Si", 0.5, 1.0, 0.2322], ["Si", 0.6667, 0.3333, 0.2322], ["Si", 0.8333, 0.6667, 0.2322], ["Si", 0.8333, 0.1667, 0.2322], ["C", 0.1667, 0.6667, 0.2468], ["C", 0.3333, 0.0, 0.2468], ["C", 0.1667, 0.1667, 0.2468], ["C", 0.3333, 0.5, 0.2468], ["C", 0.5, 0.8333, 0.2468], ["C", 0.5, 0.3333, 0.2468], ["C", 0.6667, 0.6667, 0.2468], ["C", 0.8333, 0.0, 0.2468], ["C", 0.6667, 0.1667, 0.2468], ["C", 0.8333, 0.5, 0.2468], ["C", 0.0, 0.8333, 0.2468], ["C", 0.0, 0.3333, 0.2468], ["H", 0.1667, 0.6667, 0.2714], ["H", 0.3333, 0.0, 0.2714], ["H", 0.1667, 0.1667, 0.2714], ["H", 0.3333, 0.5, 0.2714], ["H", 0.5, 0.8333, 0.2714], ["H", 0.5, 0.3333, 0.2714], ["H", 0.6667, 0.6667, 0.2714], ["H", 0.8333, 0.0, 0.2714], ["H", 0.6667, 0.1667, 0.2714], ["H", 0.8333, 0.5, 0.2714], ["H", 0.0, 0.8333, 0.2714], ["H", 0.0, 0.3333, 0.2714], ["O", 0.3537, 0.3692, 0.7244], ["Hf", 0.6753, 0.3583, 0.7605], ["O", 0.9992, 0.971, 0.8368], ["O", 0.6658, 0.3364, 0.9634], ["O", 0.6919, 0.3181, 0.8471], ["O", 0.6772, 0.8214, 0.669], ["Hf", 0.4878, 0.284, 0.8627], ["O", 0.3258, 0.6362, 0.8401], ["O", 0.4337, 0.6607, 0.9076], ["O", 0.8985, 0.0512, 0.9045], ["Be", 0.0223, 0.7542, 0.878], ["O", 0.9956, 0.4888, 0.667], ["O", 0.8302, 0.6505, 0.6691], ["Hf", 0.2079, 0.9999, 0.8239], ["O", 0.8704, 0.6343, 0.8596], ["O", 0.1605, 0.3405, 0.9638], ["O", 0.6628, 0.3972, 0.8993], ["O", 0.4414, 0.4203, 0.8992], ["O", 0.0187, 0.6287, 0.7222], ["Hf", 0.9603, 0.1612, 0.7007], ["Hf", 0.6854, 0.6789, 0.698], ["O", 0.1389, 0.638, 0.789], ["Hf", 0.5245, 0.3279, 0.9343], ["Hf", 0.1601, 0.4685, 0.8197], ["Hf", 0.6507, 0.8635, 0.7456], ["O", 0.8521, 0.1814, 0.667], ["O", 0.5798, 0.0402, 0.8316], ["Hf", 0.7947, 0.2349, 0.8223], ["O", 0.0547, 0.8952, 0.905], ["O", 0.1642, 0.8309, 0.9628], ["O", 0.0743, 0.3487, 0.7237], ["O", 0.1312, 0.3175, 0.848], ["O", 0.0103, 0.0243, 0.6685], ["Hf", 0.3109, 0.4574, 0.9283], ["O", 0.823, 0.8172, 0.7284], ["O", 0.1872, 0.1067, 0.7821], ["O", 0.7521, 0.0425, 0.7174], ["O", 0.67, 0.843, 0.9588], ["Be", 0.502, 0.0907, 0.8067], ["O", 0.7264, 0.7257, 0.8998], ["O", 0.164, 0.2485, 0.9104], ["O", 0.4957, 0.4956, 0.6712], ["O", 0.3385, 0.1589, 0.9612], ["O", 0.2047, 0.8822, 0.7436], ["Hf", 0.0281, 0.9407, 0.7552], ["Be", 0.5943, 0.9976, 0.7007], ["O", 0.1026, 0.0844, 0.7196], ["Hf", 0.8654, 0.8531, 0.9313], ["O", 0.1306, 0.8105, 0.848], ["Hf", 0.9545, 0.6469, 0.8181], ["Hf", 0.0665, 0.1386, 0.8697], ["O", 0.1362, 0.4715, 0.9156], ["O", 0.483, 0.8941, 0.7249], ["O", 0.0047, 0.0065, 0.962], ["O", 0.6558, 0.3338, 0.6697], ["Hf", 0.5543, 0.631, 0.8759], ["O", 0.0119, 0.631, 0.9021], ["Hf", 0.5109, 0.8636, 0.93], ["Be", 0.2031, 0.8125, 0.7785], ["O", 0.9998, 0.5041, 0.9638], ["Hf", 0.8518, 0.4486, 0.8807], ["O", 0.1822, 0.8404, 0.672], ["Hf", 0.3444, 0.3086, 0.7697], ["Be", 0.6218, 0.5405, 0.8116], ["O", 0.5276, 0.6684, 0.7242], ["Hf", 0.2619, 0.7932, 0.7113], ["Hf", 0.8594, 0.4963, 0.6958], ["O", 0.2413, 0.6144, 0.7328], ["O", 0.6178, 0.7974, 0.8459], ["O", 0.8396, 0.6961, 0.9609], ["O", 0.5393, 0.48, 0.8429], ["O", 0.269, 0.4238, 0.7865], ["O", 0.425, 0.1726, 0.8204], ["O", 0.8402, 0.0933, 0.8466], ["O", 0.4933, 0.9932, 0.962], ["O", 0.312, 0.1587, 0.6712], ["Hf", 0.8007, 0.8907, 0.8191], ["O", 0.5849, 0.8322, 0.7886], ["O", 0.8626, 0.2673, 0.8948], ["Hf", 0.0257, 0.4786, 0.7545], ["O", 0.8222, 0.3536, 0.7302], ["O", 0.629, 0.9829, 0.8984], ["O", 0.4223, 0.1532, 0.905], ["O", 0.5205, 0.0105, 0.6713], ["Hf", 0.4842, 0.3142, 0.699], ["Hf", 0.1451, 0.647, 0.9348], ["O", 0.8423, 0.1722, 0.9632], ["O", 0.968, 0.3293, 0.79], ["O", 0.3209, 0.6557, 0.6719], ["O", 0.8559, 0.5067, 0.7814], ["O", 0.3097, 0.8446, 0.9151], ["O", 0.5547, 0.4355, 0.7834], ["O", 0.8665, 0.9667, 0.7758], ["O", 0.7686, 0.6885, 0.8099], ["O", 0.6492, 0.1935, 0.7862], ["O", 0.3437, 0.9184, 0.7997], ["Be", 0.1527, 0.0699, 0.6868], ["O", 0.4728, 0.4686, 0.9608], ["Hf", 0.2513, 0.989, 0.9273], ["Hf", 0.4616, 0.8303, 0.8229], ["Hf", 0.2852, 0.4961, 0.7043], ["O", 0.966, 0.4612, 0.8389], ["O", 0.3286, 0.6592, 0.9613], ["O", 0.476, 0.2245, 0.7386], ["O", 0.061, 0.8311, 0.7908], ["Be", 0.7808, 0.0844, 0.885], ["Hf", 0.9842, 0.2507, 0.9296], ["O", 0.2531, 0.1394, 0.8605], ["O", 0.6727, 0.4897, 0.718], ["O", 0.1651, 0.3318, 0.6702]]}, "definitions": "The barrier for holes is the channel's valence edge less the insulator's, and that for electrons is the insulator's conduction edge less the channel's. By our own rule, the glass's valence edge passes over one filled level for every 20 anions, which in oxides usually puts it 0.2 to 0.7 eV under the highest, and with nitrogen can put it further. Its conduction edge passes over up to as many empty levels that are spread over fewer than ten atoms.", "notes_on_the_results": {"known_limit": "Against 12 measured cases on GaN and SiC, ten of this method's conduction edges were within about 0.8 eV, as often high as low. MgO's was about 3 eV too low, and that of an oxide of Al and Ti 1.5 eV too high. So a change in the barrier for electrons between insulators was no better than predicting none. "}, "run_times": ["r²SCAN and HSE06 on the channel's crystal (8 atoms): 8 s on 16 vCPUs (Intel Xeon).", "melt, quench and vibrations of the glass with PET-MAD, 6 runs (98 atoms): 2,570 to 3,251 s each on 4 vCPUs (AMD EPYC).", "r²SCAN relaxation of the glass in the DFT code, 6 runs (98 atoms): 114 to 414 s each on 16 vCPUs (AMD EPYC, Intel Xeon).", "levels of the glass in the DFT code, once with HSE06 and twice with dielectric-dependent PBE0, 6 runs (98 atoms): 385 to 1,327 s each on 16 vCPUs (AMD EPYC, Intel Xeon).", "melt and quench of the insulator on the channel with PET-MAD, 10 runs (278 atoms): 1,221 to 2,126 s each on 16 vCPUs (AMD EPYC).", "r²SCAN relaxation of the stack in the DFT code, 10 runs (374 atoms): 229 to 441 s each on 16 vCPUs (AMD EPYC, Intel Xeon)."]}